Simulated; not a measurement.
{"formula": "Ag2HgSiSe3S", "space_group": "Cm", "property": "infrared spectrum", "method": {"name": "r²SCAN+rVV10, from the harmonic vibrations at Γ and the Born charges, with the response to a field in r²SCAN", "program": "dft", "known_error": "In our tests of r²SCAN on 200 measured infrared and Raman lines of 41 crystals, half of the frequencies were within 1.6% and nine in ten within 7%, soft ones worst, but no intensity was compared with a measurement."}, "notes": ["By symmetry, the optical modes are 12A′ + 9A″, seen in both Raman and infrared spectra.", "Only a few kinds of bond are examined in naming a mode's motion, so it may also stretch others.", "The lines are at their harmonic, transverse frequencies. Stability away from Γ wasn't calculated. Intensities are areas, averaged over directions and for a mole of the formula as it's written. A relative one has the largest as 100. Brackets give the direction of the field that is absorbed. Only the main shares of the kinetic energy are given.", "The values leave out spin–orbit coupling.", "The remaining notes are on the crystal's structure and ground state.", "r²SCAN+rVV10 puts Cu's and Ag's filled d levels too high, so such a compound's gap is typically 0.6 to 1.1 eV too narrow, and can close."], "caution": "Some of these results are doubtful; see the notes after them.", "values": {"infrared_active_lines": 21, "strongest_line_cm-1": 509, "its_intensity_km_per_mol": 624, "total_intensity_km_per_mol": 2001, "highest_polar_longitudinal_frequency_cm-1": 530, "lines": [{"frequency_cm-1": 14, "symmetry": "A″ (∥ b)", "relative_intensity": 0, "raman_active": true, "kinetic_energy": "Ag 47%, Hg 35%, Se 16%"}, {"frequency_cm-1": 31, "symmetry": "A′ (⊥ b)", "relative_intensity": 1, "raman_active": true, "kinetic_energy": "Hg 57%, Ag 28%"}, {"frequency_cm-1": 41, "symmetry": "A″ (∥ b)", "relative_intensity": 2, "raman_active": true, "kinetic_energy": "Ag 73%, Se 17%"}, {"frequency_cm-1": 45, "symmetry": "A′ (⊥ b)", "relative_intensity": 0, "raman_active": true, "kinetic_energy": "Hg 54%, Ag 21%, Se 17%"}, {"frequency_cm-1": 56, "symmetry": "A′ (⊥ b)", "relative_intensity": 1, "raman_active": true, "kinetic_energy": "Ag 88%"}, {"frequency_cm-1": 63, "symmetry": "A″ (∥ b)", "relative_intensity": 0, "raman_active": true, "kinetic_energy": "Ag 84%"}, {"frequency_cm-1": 109, "symmetry": "A″ (∥ b)", "relative_intensity": 22, "raman_active": true, "kinetic_energy": "Se 52%, Hg 21%, Ag 21%"}, {"frequency_cm-1": 110, "symmetry": "A′ (⊥ b)", "relative_intensity": 21, "raman_active": true, "kinetic_energy": "Se 35%, Ag 27%"}, {"frequency_cm-1": 122, "symmetry": "A′ (⊥ b)", "relative_intensity": 8, "raman_active": true, "kinetic_energy": "Se 47%, Ag 45%"}, {"frequency_cm-1": 148, "symmetry": "A″ (∥ b)", "relative_intensity": 0, "raman_active": true, "kinetic_energy": "Se 84%"}, {"frequency_cm-1": 163, "symmetry": "A′ (⊥ b)", "relative_intensity": 1, "raman_active": true, "kinetic_energy": "Se 77%"}, {"frequency_cm-1": 168, "symmetry": "A′ (⊥ b)", "relative_intensity": 1, "raman_active": true, "kinetic_energy": "Se 90%"}, {"frequency_cm-1": 168, "symmetry": "A″ (∥ b)", "relative_intensity": 6, "raman_active": true, "kinetic_energy": "Se 86%"}, {"frequency_cm-1": 178, "symmetry": "A″ (∥ b)", "relative_intensity": 0, "raman_active": true, "kinetic_energy": "Se 77%"}, {"frequency_cm-1": 191, "symmetry": "A′ (⊥ b)", "relative_intensity": 4, "raman_active": true, "kinetic_energy": "Se 75%"}, {"frequency_cm-1": 239, "symmetry": "A′ (⊥ b)", "relative_intensity": 5, "raman_active": true, "kinetic_energy": "S 64%, Se 28%"}, {"frequency_cm-1": 248, "symmetry": "A″ (∥ b)", "relative_intensity": 5, "raman_active": true, "kinetic_energy": "S 80%"}, {"frequency_cm-1": 267, "symmetry": "A′ (⊥ b)", "relative_intensity": 2, "raman_active": true, "kinetic_energy": "S 54%, Se 29%"}, {"frequency_cm-1": 373, "symmetry": "A″ (∥ b)", "relative_intensity": 80, "raman_active": true, "kinetic_energy": "Si 84%, Se 16%"}, {"frequency_cm-1": 384, "symmetry": "A′ (⊥ b)", "relative_intensity": 60, "raman_active": true, "kinetic_energy": "Si 82%, Se 15%"}, {"frequency_cm-1": 509, "symmetry": "A′ (⊥ b)", "relative_intensity": 100, "raman_active": true, "kinetic_energy": "Si 62%, S 36%", "motion": "stretches Si–S"}]}, "structure": {"cell": {"a": 8.233, "b": 8.092, "c": 7.083, "beta": 124.71}, "sites": [["Ag", "4b", 0, 0.2216, 0], ["Hg", "2a", 0.5828, 0, 0.5001], ["Si", "2a", 1.0372, 0, 0.4786], ["Se", "2a", 0.6978, 0, 0.2221], ["Se", "4b", 0.1248, 0.2211, 0.7218], ["S", "2a", 0.1646, 0, 0.2918]], "relaxed_in": "r²SCAN+rVV10", "starting_structure": "a calculated one from the Open Quantum Materials Database"}, "ground_state": {"method": "r²SCAN+rVV10", "program": "dft", "energy_above_hull_meV_per_atom": 42, "magnetic_order": "none"}, "notes_on_the_results": {"notes": ["The second strongest line, at 373 cm⁻¹, is 80% as strong as the strongest, so a small error could make them change places.", "The Born charges, as means over directions and each element's atoms, are 1.11 for Ag, 2.68 for Hg, 2.84 for Si, −1.88 for Se and −2.09 for S. A line's dipole needn't follow from the mean Born charges, since their principal values run from 1.62 to 3.46 for Hg, from −3.17 to −1.10 for Se and from −3.46 to −1.35 for S.", "The lowest vibration at Γ, at 14 cm⁻¹, is too near zero to tell whether the crystal would distort.", "The remaining notes are on the crystal's structure and ground state.", "The crystal's relaxation moved far from the starting structure."]}, "run_times": {"this_property": ["r²SCAN+rVV10 finite-difference Γ-point phonons with their ground state, 2 runs (8 atoms): 3.0 min (200 k-points) and 11 min (800 k-points) on 16 vCPUs (AMD EPYC).", "r²SCAN DFPT permittivity and Born charges with their ground state (8 atoms, 200 k-points, further k-points of its own for the field's response): 2.5 min on 16 vCPUs (Intel Xeon).", "Together these used 4.4 vCPU-hours."]}}